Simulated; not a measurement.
{"formula": "CuGaGeTe4", "space_group": "I-4", "property": "effective masses", "method": {"name": "r²SCAN+rVV10 without spin–orbit coupling or phonons, as the bare bands' conductivity masses, averaged over each edge's carriers at 300 K", "program": "The DFT code and BoltzTraP2 26.3.1", "known_error": "In our tests against HSE06 with spin–orbit coupling, r²SCAN's mean masses were 8% off for the electrons of 12 semiconductors and 13% off for the holes of nine, which were mostly too light."}, "notes": ["A carrier's mass is the harmonic mean over directions.", "The distance to the next band is the least at one k-point, among the states within 0.1 eV of the edge.", "Spin–orbit coupling on its heavy atoms can change the masses markedly.", "Spin–orbit coupling splits a degenerate valence top, and can make the holes' density-of-states mass lighter.", "Coordinates of k are in the reciprocal axes of the conventional cell.", "The remaining notes are on the crystal's structure and ground state.", "r²SCAN+rVV10 puts Cu's and Ag's filled d levels too high, so such a compound's gap is typically 0.6 to 1.1 eV too narrow, and can close.", "With spin–orbit coupling a gap in r²SCAN+rVV10 is usually too narrow, so it needn't be nearer the real one than the gap without."], "values": {"electron_mass_mₑ": 0.45, "electron_masses_by_direction_mₑ": {"in the ab plane": 0.51, "along c": 0.37}, "electron_density_of_states_mass_mₑ": 0.43, "effective_density_of_conduction_states_at_300_K_per_cm3": 7.1e+18, "conduction_bottom_at": "zone-boundary point k = (0, 0, 1)", "distance_to_the_next_conduction_band_eV": 0.62, "hole_mass_mₑ": 0.38, "hole_masses_by_direction_mₑ": {"in the ab plane": 0.35, "along c": 0.48}, "hole_density_of_states_mass_mₑ": 0.98, "effective_density_of_valence_states_at_300_K_per_cm3": 2.4e+19, "valence_top_at": "Γ", "distance_to_the_next_valence_band_eV": 0.0}, "structure": {"cell": {"a": 5.891, "c": 11.668}, "sites": [["Cu", "2a", 0, 0, 0], ["Ga", "2c", 0, 0.5, 0.25], ["Ge", "2b", 0, 0, 0.5], ["Te", "8g", 0.2271, 0.2667, 0.868]], "relaxed_in": "r²SCAN+rVV10", "starting_structure": "a calculated one, made by putting other elements into a structure from the Materials Project or the Crystallography Open Database and relaxing it with the learned potential PET-OMat"}, "ground_state": {"method": "r²SCAN+rVV10", "program": "dft", "energy_above_hull_meV_per_atom": 0, "magnetic_order": "none"}, "notes_on_the_results": {"notes": ["Two bands meet at the valence top."]}, "run_times": {"this_property": ["r²SCAN+rVV10 single point with band energies (7 atoms, 128 k-points, bands at 39 k-points): 15 s on 4 vCPUs (AMD EPYC).", "r²SCAN+rVV10 single point with band energies, 5 runs (7 atoms, 128 k-points): from 12 s (bands at 265 k-points) to 19 s (bands at 261 k-points) on 16 vCPUs (AMD EPYC), summing to 80 s.", "BoltzTraP2, band interpolation and Boltzmann transport (7 atoms, 4 bands, 758 irreducible k-points): 22 s on 4 vCPUs (AMD EPYC).", "Together these used 24 vCPU-minutes."]}}